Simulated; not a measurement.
{"formula": "Cs4Hg3Cl10", "space_group": "I4/mmm", "property": "refractive index and optical absorption", "method": {"name": "r²SCAN+rVV10 by independent particles, moved to HSE06's gap, without excitons, local fields, phonons or spin–orbit coupling", "program": "dft", "known_error": "In our tests on 54 crystals with direct gaps over 1.2 eV, it missed the refractive index measured below the gap by 3% on average, while Abbe numbers were about a quarter too high, and absorption near the edge was often only half the measured."}, "notes": ["The onsets share the error of HSE06's gap. In our tests on 150 semiconductors to which it gave 1 to 4 eV, HSE06 missed the measured gap by 0.3 eV on average, and was up to about 1 eV too narrow in ionic ones."], "caution": "Some of these results are doubtful; see the notes after them.", "values": {"refractive_index_at_long_wavelengths": 1.91, "electronic_permittivity": 3.64, "refractive_index_at_589_nm": 2.01, "refractive_index_at_589_nm_by_polarisation": {"across c": 2.02, "along c": 2.01}, "birefringence_at_long_wavelengths": 0.002, "birefringence_at_589_nm": 0.012, "abbe_number": null, "onset_of_direct_absorption_at_1_per_μm_eV": 2.51, "onset_above_band_gap_eV": 1.46, "onset_of_direct_absorption_at_10_per_μm_eV": 3.73, "direct_absorption_at_589_nm_per_μm": 0, "efficiency_of_an_ideal_solar_cell_0.5_μm_thick_by_direct_absorption_percent": 3.9}, "structure": {"cell": {"a": 5.302, "c": 37.643}, "sites": [["Cs", "4e", 0, 0, 0.3012], ["Cs", "4e", 0, 0, 0.4322], ["Hg", "2a", 0, 0, 0], ["Hg", "4e", 0, 0, 0.1412], ["Cl", "4c", 0, 0.5, 0], ["Cl", "4e", 0, 0, 0.07], ["Cl", "4e", 0, 0, 0.2101], ["Cl", "8g", 0, 0.5, 0.1368]], "relaxed_in": "r²SCAN+rVV10", "starting_structure": "a calculated one from the Alexandria database"}, "ground_state": {"method": "r²SCAN+rVV10", "program": "dft", "energy_above_hull_meV_per_atom": 1, "magnetic_order": "none"}, "notes_on_the_results": {"notes": ["Every transition is moved up by 0.76 eV, which makes the least direct gap 2.51 eV, as in HSE06. The band gap in HSE06 is 1.05 eV, and without phonons nothing is absorbed between the two.", "The transition across r²SCAN+rVV10's least direct gap, at Γ, is allowed: its Kane energy 2|p|²/m is 1.51 eV, as a mean over polarisations (2.3 across c and 0.00 along c). That is summed over the 2 transitions within about 0.03 eV of the lowest. Another strong transition lies only 0.07 eV higher, and isn't counted.", "The polarisations' onsets lie close together: their spread, from where one reaches 1 per μm to where all do, is 0.06 eV.", "Up to 10 eV, the mean ε₂, smoothed by 0.1 eV, has peaks of 0.79 at 2.8 eV and 3.5 at 4.9 eV.", "The mean index rises by 0.2267 from 656 to 486 nm, for an Abbe number of 4.5, which doesn't count, since the crystal absorbs at or near those wavelengths.", "Sunlight (AM1.5G) offers 45.4 mA/cm² above the band gap of 1.05 eV, of which a film 500 nm thick on a mirror, with no reflection at its front, absorbs 6.0 by direct transitions. With only the radiative loss of a perfect absorber with that gap, a film's efficiency would be 3.9%. With so indirect a gap a real film also absorbs with a phonon's help, as silicon does, and could be far more efficient.", "Spin–orbit coupling, which is left out, narrows the least direct gap by 0.07 eV, and may move the onsets by as much.", "The remaining notes are on the crystal's structure and ground state.", "In r²SCAN+rVV10, a gap as narrow as this crystal's is often half the real one, or less."]}, "run_times": {"this_property": ["HSE06 single point with band energies (17 atoms, 25 k-points, bands at 4 k-points): 33 s on 16 vCPUs (Intel Xeon).", "r²SCAN+rVV10 single point with independent-particle optics (17 atoms, 81 k-points, 175 bands, k·p interpolation between the k-points): 56 s on 4 vCPUs (AMD EPYC).", "r²SCAN+rVV10 single point with independent-particle optics (17 atoms, 81 k-points, 1 k-point for the optics, 33 empty bands): 77 s on 4 vCPUs (Intel Xeon).", "Together these used 18 vCPU-minutes."]}}